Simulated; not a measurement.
{"formula": "Tl4NpSe4", "space_group": "C2/m", "property": "band gap", "method": {"name": "HSE06, without phonons or spin–orbit coupling", "program": "dft", "known_error": "We have no test on such magnets, and in our tests on four magnetic dioxides of actinides HSE06 missed the measured gap by 0.3 eV on average."}, "notes": ["The least direct gap is taken within one spin.", "HSE06's band edges were sought on its k-mesh, at points where the ground state's bands lie at or near their edges, and where its own levels pointed to a narrower gap. So a place that symmetry doesn't fix is usually taken from those bands, and is only rough.", "Spin–orbit coupling, which is left out, splits a partly filled f shell, and may change this gap markedly.", "Coordinates of k are in the reciprocal axes of the conventional cell.", "The remaining notes are on the crystal's structure and ground state.", "A partly filled 5f shell has several states in r²SCAN, and a calculation can end in one that is up to 0.1 eV per atom above the lowest, with another gap and another ranking of the magnetic orders.", "The ground state's moments on neptunium are the spins alone, without the orbital moments that spin–orbit coupling brings. The real moments on neptunium, and their order, may be quite different, or they may vanish.", "r²SCAN puts the filled 5f levels of neptunium too high and the empty ones too low, so the real gap may be much wider than r²SCAN's.", "r²SCAN+rVV10 can choose the wrong magnetic order, or give one to a crystal that really has none."], "caution": "The crystal's structure or ground state is in some doubt; see the notes after the results.", "structure": {"cell": {"a": 14.126, "b": 4.237, "c": 10.598, "beta": 121.11}, "sites": [["Tl", "4i", 0.1875, 0, 0.7579], ["Tl", "4i", 0.4213, 0, 0.5999], ["Np", "2a", 0, 0, 0], ["Se", "4i", 0.1715, 0, 0.2947], ["Se", "4i", 0.3921, 0, 0.0591]], "relaxed_in": "r²SCAN+rVV10", "starting_structure": "a calculated one from the Alexandria database"}, "values": {"band_gap_eV": 1.24, "gap_type": "indirect", "valence_top_at": "Γ", "conduction_bottom_at": "zone-boundary point k = (0.5, 0.5, 0)", "least_direct_gap_eV": 1.69, "least_direct_gap_at": "near k = (0.14, 0, 0.16)", "band_gap_with_spin_orbit_eV": null}, "ground_state": {"method": "r²SCAN+rVV10", "program": "dft", "energy_above_hull_meV_per_atom": 0, "band_gap_eV": 0.6, "band_gap_with_spin_orbit_eV": 0.55, "magnetic_order": "ferromagnetic", "kind_of_order_is_decided_in_this_method": false}, "notes_on_the_results": {"notes": ["Both edges belong to the majority spin.", "HSE06 with spin–orbit coupling isn't set up here for magnets. The change that the coupling makes in r²SCAN+rVV10 would leave a gap of 1.19 eV, but what it does to this partly filled shell there needn't hold in HSE06.", "The remaining notes are on the crystal's structure and ground state.", "The magnetic order is undecided, since the lowest states are too close to rank with confidence.", "The gap depends on the order: in r²SCAN+rVV10 and on the same k-points, another state, with opposed spins and no net moment, has a gap that is 0.08 eV wider."]}, "run_times": {"this_property": ["HSE06 single point with band energies, 2 runs (9 atoms, 30 k-points, bands at 6 k-points, spin-polarised): 6.3 to 9.2 min each on 16 vCPUs.", "PBEsol+U single point, 2 runs (9 atoms, 10 k-points, spin-polarised): 15 s to 2.0 min each on 4 vCPUs (Intel Xeon).", "PBEsol+U search for the lowest filling of the orbitals (9 atoms, 10 k-points, spin-polarised, light settings): 98 s on 4 vCPUs (Intel Xeon).", "Together these used 4.4 vCPU-hours."]}}